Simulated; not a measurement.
{"formula": "Sr3Tc2O7", "space_group": "I4/mmm", "property": "magnetic ordering temperature, exchange couplings and magnons", "method": {"name": "r²SCAN linear response, with a classical Monte Carlo", "program": "The DFT code and UppASD 6.0.2", "known_error": "On insulators it came within a fifth of the measured ordering temperature for 10 of 16 in our first test, but within a quarter for only 3 of 11 in a second, where it gave 0.5 to 5 times the measured one."}, "notes": ["The spins are turned slightly, with all the electrons free to relax, and the energy is mapped on E = −Σ J e·e over pairs of unit vectors, so a positive J favours parallel spins.", "The response is on a k-mesh of 72 points, with 252 empty bands and a smearing of 0.05 eV.", "Moments on 4d and 5d elements, here Tc, often shrink when they're turned far, which this model leaves out. Of the insulators on which we first tested this response against measurement, only one had such spins.", "The Curie–Weiss temperature is much rougher than an ordering temperature, and can have the wrong sign where couplings compete.", "A coupling's neighbours are the number of such pairs that an atom of its first site has, on average.", "With the same couplings, quantum spins S would have mean-field and Curie–Weiss temperatures (S + 1)/S times as large as these classical ones.", "The remaining notes are on the crystal's structure and ground state.", "r²SCAN can choose the wrong magnetic order, or give one to a crystal that really has none."], "caution": "Some of these results are doubtful; see the notes after them.", "values": {"neel_temperature_K": 615, "mean_field_temperature_K": 1090, "curie_weiss_temperature_K": -989, "model_keeps_the_order": true, "magnon_bandwidth_meV": 222, "fastest_magnon_speed_km_per_s": 88, "mean_spins_with_what_they_induce_μB": {"Tc": 2.58}, "chief_couplings": [{"pair": "Tc–Tc", "distance_Å": 3.95, "neighbours": 4, "spins": "opposed", "J_meV": -56.4}, {"pair": "Tc–Tc", "distance_Å": 4.04, "neighbours": 1, "spins": "opposed", "J_meV": -39.4}, {"pair": "Tc–Tc", "distance_Å": 5.58, "neighbours": 4, "spins": "parallel", "J_meV": 1.4}, {"pair": "Tc–Tc", "distance_Å": 5.64, "neighbours": 4, "spins": "parallel", "J_meV": 2.0}, {"pair": "Tc–Tc", "distance_Å": 8.82, "neighbours": 8, "spins": "opposed", "J_meV": -0.47}, {"pair": "Tc–Tc", "distance_Å": 8.82, "neighbours": 8, "spins": "half opposed", "J_meV": 0.0}]}, "structure": {"cell": {"a": 3.945, "c": 20.561}, "sites": [["Sr", "2a", 0, 0, 0], ["Sr", "4e", 0, 0, 0.1852], ["Tc", "4e", 0, 0, 0.4018], ["O", "2b", 0, 0, 0.5], ["O", "4e", 0, 0, 0.3037], ["O", "8g", 0, 0.5, 0.0973]], "relaxed_in": "r²SCAN", "starting_structure": "a calculated one from the Alexandria database"}, "ground_state": {"method": "r²SCAN", "program": "dft", "energy_above_hull_meV_per_atom": 0, "magnetic_order": "antiferromagnetic"}, "notes_on_the_results": {"notes": ["In this calculation it is an insulator.", "All of one atom's couplings add up to: Tc +282 meV. In such a sum each counts as positive where it favours this order. The model fades them out between 7 and 14 Å, and each sum is of the faded ones, though the chief couplings are given whole. In the model, parallel spins lie 269 meV per spin above this order, with the structure held.", "In the model this order is stable against every small turn, so no spiral, canting or other order lies lower.", "In one direction its order has next to no stiffness, since its layers or chains are hardly coupled or since couplings cancel, and a lone layer or chain of such spins never quite orders. So the Monte Carlo's figure is only an estimate: the temperature at which the order spreads across the finite sample that was simulated, or across one of its layers. Whether and where the real crystal orders would depend on its anisotropy and on quantum fluctuations, which are left out.", "The magnons are from linear spin-wave theory without anisotropy. The long waves' speed in the slowest direction couldn't be settled.", "The remaining notes are on the crystal's structure and ground state.", "Without a U, the gap in r²SCAN of a compound with moments on an open d shell can be several times too narrow."]}, "run_times": {"this_property": ["r²SCAN single point (24 atoms, 48 k-points, spin-polarised, light settings): 22 s on 4 vCPUs (Intel Xeon).", "r²SCAN single point with exchange couplings (24 atoms, 72 k-points, spin-polarised): 4.0 min on 16 vCPUs (AMD EPYC).", "UppASD, classical Heisenberg Monte Carlo temperature scan with the model's ground state and spin waves (4 spins and 274 couplings per cell, supercells of some thousands of spins): 34 s on 16 vCPUs (AMD EPYC).", "Together these used 75 vCPU-minutes."]}}